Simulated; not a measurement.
{"formula": "Cs2HgSn3S8", "space_group": "P2_12_12_1", "property": "relaxed structure and formation energy", "method": {"name": "r²SCAN+rVV10", "program": "dft", "known_error": "On compounds with a large volume per atom in our tests, it missed measured formation enthalpies by 0.06 eV per atom and volumes by 1.7% on average. Its competing phases and elements may have used any of our builds. Put on one zero, their energies agreed within 0.13 meV per atom in nine of ten, but about one magnetic run in fifty ended in another state."}, "notes": ["A learned potential took the relaxation's first steps, and DFT finished it. No distortion of lower symmetry was looked for, except any that an order of spins or orbitals brings, so the crystal may be unstable against one.", "The values with spin–orbit coupling rest on a further run, with no atom moved. All the others leave it out.", "The hull is built from a list of measured and predicted phases of these elements, in the same method. Most of those were relaxed by a learned potential and then loosely by DFT, which in a few left the potential's cell as it was.", "A label such as Cs1 counts that element's sites, in the structure's order.", "Our list of phases has no other structure of this formula, so none was compared.", "The gap in r²SCAN+rVV10 is typically 20 to 30% too narrow, by our tests."], "structure": {"cell": {"a": 7.676, "b": 12.216, "c": 17.966}, "sites": [["Cs", "4a", 0.2353, 0.1836, 0.1594], ["Cs", "4a", 0.2468, 0.1297, 0.5515], ["Hg", "4a", 0.0262, 0.9956, 0.3488], ["Sn", "4a", 0.0147, 0.4787, 0.653], ["Sn", "4a", 0.2318, 0.4242, 0.9845], ["Sn", "4a", 0.2364, 0.4487, 0.322], ["S", "4a", 0.0059, 0.1013, 0.7385], ["S", "4a", 0.0018, 0.614, 0.5518], ["S", "4a", 0.0246, 0.8815, 0.2283], ["S", "4a", 0.0334, 0.8687, 0.4617], ["S", "4a", 0.2305, 0.8625, 0.8528], ["S", "4a", 0.2316, 0.6282, 0.1594], ["S", "4a", 0.2365, 0.6178, 0.9506], ["S", "4a", 0.2421, 0.6422, 0.3575]], "relaxed_in": "r²SCAN+rVV10", "before_relaxation": {"source": "a measured one from the Crystallography Open Database", "space_group": "P2_12_12_1", "cell": {"a": 7.667, "b": 12.341, "c": 17.901}, "sites": [["Cs", "4a", 0.2379, 0.1837, 0.1593], ["Cs", "4a", 0.2458, 0.1368, 0.5541], ["Hg", "4a", 0.0301, 0.9951, 0.3503], ["Sn", "4a", 0.0148, 0.4811, 0.6516], ["Sn", "4a", 0.231, 0.4269, 0.9842], ["Sn", "4a", 0.2344, 0.4534, 0.3196], ["S", "4a", 0.0041, 0.0988, 0.7388], ["S", "4a", 0.0041, 0.6121, 0.5509], ["S", "4a", 0.0246, 0.8854, 0.2294], ["S", "4a", 0.0326, 0.871, 0.4628], ["S", "4a", 0.2288, 0.8666, 0.854], ["S", "4a", 0.231, 0.6222, 0.1593], ["S", "4a", 0.2383, 0.6161, 0.9473], ["S", "4a", 0.2402, 0.6425, 0.3586]]}}, "values": {"formation_energy_eV_per_atom": -0.752, "energy_above_hull_meV_per_atom": 3, "cohesive_energy_eV_per_atom": 3.42, "band_gap_eV": 1.99, "gap_is_direct": true, "least_direct_gap_eV": 1.99, "density_g_per_cm3": 4.25, "volume_Å3_per_atom": 30.09, "magnetic_order": "none", "formation_energy_with_spin_orbit_eV_per_atom": -0.752, "band_gap_with_spin_orbit_eV": 1.98, "least_direct_gap_with_spin_orbit_eV": 1.98, "dimensions_of_bonding": 3, "is_polar": false, "nearest_neighbours_Å": {"Sn–S": 2.35, "Hg–S": 2.55, "Cs–S": 3.53}, "neighbours": {"Cs1": "11 S at 3.53 to 4.29 Å, 1 Cs at 4.29 Å, 4 Sn at 4.30 to 4.55 Å and 2 Hg at 4.31 and 4.41 Å [1 more S at 4.89 Å]", "Cs2": "9 S at 3.54 to 4.02 Å", "Hg": "4 S (2 at 2.55, 1 at 2.56 and 1 at 2.58 Å) [HgS₄ tetrahedron, angles 98 to 117°]", "Sn1, Sn2 and Sn3": "4 S at 2.35 to 2.46 Å [SnS₄ tetrahedron, angles 94 to 118°]", "S1, S2 and S7": "2 Sn at 2.41 to 2.46 Å (85 to 102° apart) and 3 Cs at 3.58 to 4.29 Å", "S3": "1 Sn at 2.35 Å, 1 Hg at 2.58 Å (Sn–S–Hg 98°) and 3 Cs (1 at 3.63, 1 at 3.73 and 1 at 4.21 Å)", "S4": "1 Sn at 2.35 Å, 1 Hg at 2.55 Å (Sn–S–Hg 98°) and 3 Cs (1 at 3.76, 1 at 3.93 and 1 at 4.02 Å)", "S5": "1 Sn at 2.36 Å, 1 Hg at 2.55 Å (Sn–S–Hg 100°) and 2 Cs at 3.53 and 3.57 Å", "S6": "1 Sn at 2.35 Å, 1 Hg at 2.56 Å (Sn–S–Hg 107°) and 1 Cs at 3.54 Å", "S8": "2 Sn at 2.43 and 2.45 Å (86° apart) and 2 Cs at 3.71 and 4.06 Å"}, "shortest_distances_of_other_pairs_Å": {"Sn–Sn": 3.32, "Hg–Sn": 3.69}, "lowest_mixture_of_other_formulas": [{"formula": "SnS2", "space_group": "P-3m1", "share_of_atoms": 0.357, "formation_energy_eV_per_atom": -0.521, "structure_is_from": "the Materials Project"}, {"formula": "Cs2Hg3Sn2S8", "space_group": "P-1", "share_of_atoms": 0.357, "formation_energy_eV_per_atom": -0.666, "structure_is_from": "the Materials Project"}, {"formula": "Cs2SnS3", "space_group": "C2/m", "share_of_atoms": 0.286, "formation_energy_eV_per_atom": -1.16, "structure_is_by_analogy": true}], "energy_above_that_mixture_meV_per_atom": 3}, "measured": ["Measured at an unlisted temperature: a = 7.667 Å, b = 12.341 Å and c = 17.901 Å (Morris et al., Chemistry of Materials, 2013; COD 4001814). The relaxed volume is 0.5% smaller. In the measured cell, the relaxed fractional coordinates put every atom within 0.10 Å of its measured place.", "Measured: band gap 2.72 eV (orthorhombic).", "Measured: density 4.231 g/cm³ (orthorhombic, from X-ray cell).", "Measured: density 4.231 g/cm³ (orthorhombic, calculated from X-ray cell).", "Measured: density 4.231 g/cm³ (orthorhombic, X-ray).", "Measured: volume 30.25 Å³/atom (293 K, diffraction)."], "notes_on_the_results": {"notes": ["Through its 4 S, Hg shares corners with 4 Sn. Through its 4 S, Sn1 shares corners with 2 Hg and 2 Sn (Sn–S–Sn 98 to 102°). Through their 4 S, Sn2 and Sn3 each share an edge with 1 Sn, and corners with 1 Hg and 1 Sn (Sn–S–Sn 98 to 102°). That count leaves out Cs.", "The formation energy is relative to bcc Cs, solid Hg, grey Sn and orthorhombic S₈.", "The relaxed crystal is itself among the listed phases, and the Materials Project or the COD lists a sample in its space group.", "No moments survive from a start with parallel spins.", "The band gap is direct, at Γ."]}, "run_times": {"relaxation_and_ground_state": ["The learned potential PET-MAD, first guess at the structure, which DFT may not use (56 atoms): 11 s on 4 vCPUs (Intel Xeon).", "r²SCAN+rVV10 single point, 3 runs (56 atoms): from 10 s (4 k-points) to 36 s (45 k-points) on 16 vCPUs (AMD EPYC), summing to 76 s.", "r²SCAN+rVV10 relaxation (56 atoms, 6 k-points, 7 steps): 39 s on 16 vCPUs (AMD EPYC).", "r²SCAN+rVV10 single point with band energies, 2 runs (56 atoms, 8 k-points): 51 s (bands at 4 k-points) and 53 s (bands at 27 k-points) on 16 vCPUs (AMD EPYC).", "r²SCAN+rVV10+SOC single point with band energies (56 atoms, 4 k-points, bands at 12 k-points): 2.9 min on 16 vCPUs (AMD EPYC).", "Together these used 1.8 vCPU-hours."]}}